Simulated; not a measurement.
{"property": "core-level binding energies and their shifts (XPS)", "surface": "amorphous SiO₂ with 4.1 OH per nm²", "species": "SiH2(NHtBu)2 (bis(tert-butylamino)silane), adsorbed whole. No atom of it is within bonding distance of the surface. It accepts 1 hydrogen bond.", "structure_from": "r²SCAN+rVV10 in our DFT code relaxed it, after a search with a learned potential. It's the lowest structure found in which the adsorbate stays whole, and its reactions, which may lead lower, weren't searched for. In that functional it lies at -1.23 eV from the clean slab and the free adsorbate.", "series": ["Core levels after adsorption of the disubstituted silanes, SiH2X2, on amorphous SiO₂ with 4.1 OH per nm², changing the group X", "Core levels after adsorption of SiH2(NHtBu)2 on hydroxylated amorphous oxides, changing the oxide", "Core levels after adsorption of SiH2(NHtBu)2 on hydroxylated SiO₂, changing its form and face", "Core levels after adsorption of SiH2(NHtBu)2 on the metals, nitrides and oxides that meet in selective deposition, changing the surface", "Core levels after adsorption of SiH2(NHtBu)2 on amorphous SiO₂, changing how the surface is ended"], "slab": "The slab was cut from a glass that the learned potential PET-MAD-S 1.6 quenched from the melt, and that r²SCAN+rVV10 relaxed to zero stress. Its lower part is held, and the cut bonds there are capped with H or OH. That potential chose which silanols to condense, and annealed the top, and r²SCAN+rVV10 then chose among several forms. Here its cell has 60 O, 30 Si, 34 H, 8 C and 2 N in all, on 1.45 nm², which makes 0.69 of the added species per nm². This is one patch of 1.5 nm² of one glass, whose sites differ from each other and from other patches'. It has strained small rings, and hollows about 5 Å deep. The clean face is metastable, as a rearranged form of a slab of 101 atoms lies about 1.6 eV lower in r²SCAN+rVV10.", "definition": "A binding energy is the energy that takes one electron out of that atom's core shell, with the other electrons relaxed and the nuclei held, as in the main line of an X-ray photoelectron spectrum (XPS). It counts from the clean face's vacuum level, with the substrate's own lines held where they are on the clean face, as spectra are aligned in practice. A measured spectrum counts from the sample's Fermi level, and so lies several eV lower, so it's the distances between the lines here, the substrate's included, that compare with one. A shift is this line less the other, so that a positive one is a higher binding energy. Its initial-state part is the change in the depth of the shell's Kohn–Sham level without a hole, and its final-state part is the rest, which is negative where the hole is better screened. Satellites, multiplets and vibrations are left out.", "method": "Plane-wave PAW DFT in VASP 6.6.1, in r²SCAN, HSE06 and PBEsol, all on that one structure, with a cutoff of 450 eV, real-space projectors, Gaussian smearing of 0.05 eV, the Γ point, and the Coulomb kernel cut off across the vacuum. The PAW files are O, Si_GW, H, C and N_GW. Each energy is the difference of two self-consistent total energies, with and without the hole (ΔSCF). The hole is spherical and has no spin, and the rest of the core is frozen. The runs have no spin. The electron leaves the slab. Our own classical correction turns the thin slab, with a hole in every cell, into a thick solid with one hole. It treats the hole as a charge in a layered dielectric (after Komsa and Pasquarello, Phys. Rev. Lett. 110, 095505, 2013), whose permittivity is the slab's own answer to a field in r²SCAN. With a hole the bands' fillings are held, with few or no empty bands, so VASP's warnings of too few bands and of their order are expected. The energy is minimised until a step gains under 3 meV, or for at most 16 steps (twice, if those still gain over 30), in PBEsol from the ground state's orbitals, and then in each other functional from the last one's. That aims at the state which grows out of the ground state, though where the hole pulls an empty level down, electrons can drift into it. Charges are Bader's, from critic2, and count the hole's own. They're only a rough guide to a shift, since a hole makes its atom's basin swell, and the border between two atoms of one element moves easily. So a species' gain of Bader electrons overstates what the hole draws from the slab, most of all where its atom is bonded to the surface. A bond here is a distance within about 0.4 Å of the sum of two covalent radii.", "scale": "The calculation gives only differences, so each functional is made to match one measured line of each element, which no shift depends on: Si 2p3/2 at 107.1 eV in SiH4 gas (our estimate from the 107.3 eV that Ozaki et al., 2016 give for Si 2p, which we take for the doublet's centre); N 1s at 405.52 eV in NH3 gas (as given by Jana and Herbert, 2023); C 1s at 290.84 eV in CH4 gas (as given by Wang and Chong, 2025); O 1s at 539.9 eV in H2O gas (as given by Ozaki et al., 2016).", "known_errors": "Our lab check was on OH, water and small molecules on oxides, half of them on TiO₂. r²SCAN missed 14 measured shifts between two lines of one element in one sample by 0.30 eV on average, or 11% of their mean size (HSE06 by 0.31 eV and PBEsol by 0.29 eV), and by 1.1 at most, and had the right sign in 14 of the 14 of 0.2 eV or more. It missed 4 distances between lines of unlike elements by 0.34 eV on average, or 0.16% (HSE06 by 0.26 eV and PBEsol by 0.53 eV), and by 0.5 at most. That met our own marks. It had no case like this one, with such a species on this sort of substrate, so these values' errors may be larger. On the molecules by which we chose the PAW files, r²SCAN's shifts differed on average from those of all-electron PySCF, whose whole core relaxes, by 0.18 eV for Si (7%; 6 molecules; 0.11 eV in the final-state part alone), 0.04 eV for N (1%; 8 molecules; 0.02 eV in the final-state part alone), 0.05 eV for C (1%; 10 molecules; 0.03 eV in the final-state part alone) and 0.03 eV for O (2%; 8 molecules; 0.05 eV in the final-state part alone). In tests on a few insulators and semiconductors, a line moved by 0.03 eV on average and 0.16 at most with the holes twice as far apart, at the same coverage (21 holes, in PBEsol); by 0.03 eV on average and 0.10 at most with a thicker slab (9 holes, in PBEsol); by 0.01 eV on average and 0.08 at most with a finer k-mesh (15 holes, in PBEsol); by 0.03 eV on average and 0.13 at most with a cutoff of 600 eV and exact projectors (9 holes, in r²SCAN). Between our thin slabs of one compound, the distance of the substrate's own lines from each other varies by up to about 0.4 eV (0.7 in SrTiO₃). No shift of a surface species from a free molecule was checked against measurements, and such a one also has the error of the face's vacuum level. The lines are for this coverage, and include the field of the species in the other cells. In three PBEsol tests outside metals, a quarter of the coverage moved a line by 0.14 to 0.37 eV, or 14 to 27% of the species' change to the vacuum level. A line also depends on its structure: bonds 0.02 Å shorter moved one molecule's Hf 4f by 0.22 eV.", "substrate": {"about": "Its own lines are of a hole on one atom near the clean slab's middle, which is only 5 Å under its outermost atoms, moved by their initial-state shifts to the mean of that element's atoms there.", "binding_energy_eV": {"Si 2p3/2": {"r²SCAN": 108.86, "HSE06": 108.91, "PBEsol": 108.59}, "O 1s": {"r²SCAN": 538.2, "HSE06": 538.17, "PBEsol": 538.16}}, "standard_deviation_of_those_atoms'_levels_in_r²SCAN_eV": {"Si": 0.18, "O": 0.16}, "electronic_permittivity_in_the_slab's_middle_in_r²SCAN": 2.3, "change_of_the_vacuum_level_from_the_clean_face's_in_r²SCAN_eV": -0.14}, "lines": [{"line": "Si 2p3/2", "atom": "Si1", "which_is": "Si in SiH2(NHtBu)2 (which has no bond to the surface), bonded to 2 H and 2 N", "atoms_like_it_with_itself": 1, "bond_lengths_ang": {"H": [1.49, 1.49], "N": [1.71, 1.74]}, "height_over_the_clean_face's_outermost_heavy_atom_ang": -0.1, "binding_energy_eV": {"r²SCAN": 106.42, "HSE06": 106.45, "PBEsol": 106.32}, "shifts": [{"from": "the substrate's own line", "eV": {"r²SCAN": -2.44, "HSE06": -2.46, "PBEsol": -2.27}, "initial-state_part_in_r²SCAN_eV": -2.05, "final-state_part_in_r²SCAN_eV": -0.39}, {"from": "free SiH2(NHtBu)2's Si bonded to 2 H and 2 N", "eV": {"r²SCAN": 0.15, "HSE06": 0.14, "PBEsol": 0.11}, "initial-state_part_in_r²SCAN_eV": 0.9, "final-state_part_in_r²SCAN_eV": -0.75}], "in_r²SCAN": {"bader_charge_without_and_with_the_hole_e": [2.87, 2.42], "species'_gain_of_bader_electrons_with_the_hole": 0.08, "correction_for_the_hole's_images_already_included_eV": 2.37}}, {"line": "N 1s", "atom": "N2", "which_is": "N in SiH2(NHtBu)2 (which has no bond to the surface), bonded to H, C and Si", "atoms_like_it_with_itself": 1, "bond_lengths_ang": {"H": [1.01], "C": [1.48], "Si": [1.71]}, "height_over_the_clean_face's_outermost_heavy_atom_ang": 0.4, "binding_energy_eV": {"r²SCAN": 403.41, "HSE06": 403.42, "PBEsol": 403.46}, "shifts": [{"from": "free SiH2(NHtBu)2's N bonded to H, C and Si", "eV": {"r²SCAN": -0.14, "HSE06": -0.12, "PBEsol": -0.19}, "initial-state_part_in_r²SCAN_eV": 0.56, "final-state_part_in_r²SCAN_eV": -0.7}], "in_r²SCAN": {"bader_charge_without_and_with_the_hole_e": [-1.59, -1.39], "species'_gain_of_bader_electrons_with_the_hole": 0.07, "correction_for_the_hole's_images_already_included_eV": 2.38}}, {"line": "N 1s", "atom": "N3", "which_is": "N in SiH2(NHtBu)2 (which has no bond to the surface), bonded to H, C and Si", "atoms_like_it_with_itself": 1, "bond_lengths_ang": {"H": [1.02], "C": [1.49], "Si": [1.74]}, "hydrogen_bonds": ["accepted from O, 1.78 Å from the H"], "height_over_the_clean_face's_outermost_heavy_atom_ang": 0.3, "binding_energy_eV": {"r²SCAN": 403.95, "HSE06": 404.0, "PBEsol": 404.04}, "shifts": [{"from": "free SiH2(NHtBu)2's N bonded to H, C and Si", "eV": {"r²SCAN": 0.38, "HSE06": 0.43, "PBEsol": 0.36}, "initial-state_part_in_r²SCAN_eV": 1.15, "final-state_part_in_r²SCAN_eV": -0.77}], "in_r²SCAN": {"bader_charge_without_and_with_the_hole_e": [-1.57, -1.35], "species'_gain_of_bader_electrons_with_the_hole": 0.1, "correction_for_the_hole's_images_already_included_eV": 2.4}}, {"line": "C 1s", "atom": "C4", "which_is": "C in SiH2(NHtBu)2 (which has no bond to the surface), bonded to N and 3 C", "atoms_like_it_with_itself": 2, "bond_lengths_ang": {"N": [1.48], "C": [1.52, 1.53, 1.53]}, "height_over_the_clean_face's_outermost_heavy_atom_ang": 0.2, "binding_energy_eV": {"r²SCAN": 291.05, "HSE06": 291.1, "PBEsol": 291.1}, "shifts": [{"from": "free SiH2(NHtBu)2's C bonded to N and 3 C", "eV": {"r²SCAN": -0.35, "HSE06": -0.36, "PBEsol": -0.41}, "initial-state_part_in_r²SCAN_eV": 0.31, "final-state_part_in_r²SCAN_eV": -0.66}], "in_r²SCAN": {"bader_charge_without_and_with_the_hole_e": [0.42, -0.71], "species'_gain_of_bader_electrons_with_the_hole": 0.06, "range_of_the_like_atoms'_initial-state_shifts_from_this_one_eV": [0.0, 0.21], "correction_for_the_hole's_images_already_included_eV": 2.38}}, {"line": "C 1s", "atom": "C5", "which_is": "C in SiH2(NHtBu)2 (which has no bond to the surface), bonded to 3 H and C", "atoms_like_it_with_itself": 6, "bond_lengths_ang": {"H": [1.09, 1.09, 1.09], "C": [1.53]}, "height_over_the_clean_face's_outermost_heavy_atom_ang": 2.0, "binding_energy_eV": {"r²SCAN": 289.88, "HSE06": 289.89, "PBEsol": 289.88}, "shifts": [{"from": "free SiH2(NHtBu)2's C bonded to 3 H and C", "eV": {"r²SCAN": -0.28, "HSE06": -0.28, "PBEsol": -0.3}, "initial-state_part_in_r²SCAN_eV": 0.29, "final-state_part_in_r²SCAN_eV": -0.57}], "in_r²SCAN": {"bader_charge_without_and_with_the_hole_e": [0.11, -1.1], "species'_gain_of_bader_electrons_with_the_hole": 0.06, "range_of_the_like_atoms'_initial-state_shifts_from_this_one_eV": [-0.28, 0.24], "correction_for_the_hole's_images_already_included_eV": 2.53}}], "agreement_of_the_functionals": {"shifts_whose_sign_they_agree_on": 6, "shifts_whose_sign_they_disagree_on": 0, "their_mean_span": "0.08 eV, or 12% of the shifts' mean size"}, "clean_face's_top_atoms'_binding_energies_in_r²SCAN_eV": ["Si bonded to 4 O, 1.7 Å deep: 108.88"], "structure": {"about": "In Å, with z along the outward normal. The atoms with lines are numbered, and the rest of the species and the slab's nearest atoms follow.", "cell_ang": [[12.048, 0.0, 0.0], [-0.184, 12.041, 0.0], [0.0, 0.0, 24.0]], "atoms": ["Si1 0.00 0.00 0.00", "N2 1.51 0.64 0.46", "N3 -0.21 -1.69 0.38", "C4 1.97 2.04 0.31", "C5 1.40 -2.43 2.12", "H -1.08 0.77 0.69", "H -0.33 0.05 -1.45", "C 2.60 2.25 -1.07", "C 0.78 2.98 0.48", "C 3.00 2.33 1.41", "H 2.93 3.29 -1.19", "H 3.47 1.60 -1.20", "H 1.89 2.02 -1.86", "H 0.28 2.83 1.44", "H 1.11 4.01 0.41", "H 0.05 2.82 -0.33", "H 3.42 3.33 1.28", "H 3.81 1.61 1.36", "H 2.53 2.26 2.39", "H 2.30 0.00 0.41", "C -0.74 -3.67 1.71", "C -0.07 -2.29 1.74", "C -0.79 -1.39 2.74", "H -1.79 -3.59 1.43", "H -0.23 -4.32 0.99", "H -0.67 -4.14 2.69", "H 1.94 -3.03 1.37", "H 1.88 -1.46 2.20", "H 1.50 -2.94 3.08", "H -1.84 -1.25 2.45", "H -0.32 -0.41 2.81", "H -0.76 -1.84 3.73", "H 0.24 -2.29 -0.31", "H -1.93 -1.80 -0.06", "H -2.15 2.05 -0.02", "H 5.45 13.06 -0.05", "O 0.35 6.81 -1.22", "O 5.16 12.13 0.07", "O 0.03 -0.77 -3.90", "O -0.23 1.90 -3.47", "O 5.00 12.11 -2.58", "O 0.03 4.51 -2.42", "O -2.92 -1.77 -0.19", "O 5.01 16.78 -0.72", "O 0.82 8.95 -2.81", "O -2.89 2.64 -0.23", "O 2.63 8.00 -1.16", "O -1.77 5.06 -0.67", "Si -0.64 0.63 -4.43", "Si 5.26 11.21 -1.23", "O 6.23 14.47 -0.45", "Si 1.44 7.59 -2.15", "O 4.07 10.11 -1.14", "Si -2.78 3.91 -1.24", "Si -0.76 3.44 -3.37", "H 4.95 17.72 -0.96", "O -3.27 -0.86 -2.67"]}, "run_times": ["the ground state of a slab in VASP, in PBEsol and then r²SCAN and then HSE06, with its answer to a field (134 atoms): 953 s on 16 vCPUs (Intel Xeon).", "a core hole of a slab in VASP, in PBEsol and then r²SCAN and then HSE06, 5 runs (134 atoms): 414 to 733 s each on 16 vCPUs (AMD EPYC)."]}